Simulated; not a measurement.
{"formula": "AcFeSbO6", "space_group": "P-31c", "property": "Bader charges", "method": {"name": "r²SCAN+U (U = 2.5 eV on Fe), with Bader's analysis of the density", "program": "our DFT code", "known_error": "In our tests on over 100 crystals, our DFT code's and VASP's mean charges of an element differed by 0.01 e in the median, and by about 0.3 e at most, in perchlorates, where our DFT code's match a calculation with all the electrons."}, "notes": ["Sites are numbered by element in the order of the structure's list, and are given only where an element's atoms differ by 0.05 e or more.", "A range is over the atoms of one site, which the magnetic order or its distortion makes unlike.", "A Bader charge is not an oxidation state: in a salt it's usually smaller, and in an alloy it also counts how the atoms share the space.", "Our own script averages the atoms' charges, and gives any maximum of the density on a bond between two like atoms of a non-metal or metalloid to those atoms.", "The values leave out spin–orbit coupling.", "The remaining notes are on the crystal's structure and ground state.", "In our tests on oxides, the gap in r²SCAN with a U missed measured ones by 0.5 eV on average, and was about as often too wide as too narrow.", "r²SCAN+U can choose the wrong magnetic order, or give one to a crystal that really has none."], "caution": "The crystal's structure or ground state is in some doubt; see the notes after the results.", "values": {"mean_charges_e": {"Fe": 1.98, "Ac": 2.43, "Sb": 3.05, "O": -1.24}, "charges_of_unlike_sites_e": {"O": {"from": -1.3, "to": -1.2}}, "mean_basin_volumes_Å3": {"Fe": 7.0, "Ac": 22.6, "Sb": 9.0, "O": 14.7}}, "structure": {"cell": {"a": 5.207, "c": 10.797}, "sites": [["Fe", "2c", "1/3", "2/3", 0.25], ["Ac", "2b", 0, 0, 0], ["Sb", "2d", "2/3", "1/3", 0.25], ["O", "12i", 0.0044, 0.3826, 0.1474]], "relaxed_in": "r²SCAN+U (U = 2.5 eV on Fe)", "starting_structure": "a calculated one from the Alexandria database"}, "ground_state": {"method": "r²SCAN+U", "program": "our DFT code", "energy_above_hull_meV_per_atom": 37, "magnetic_order": "ferromagnetic"}, "notes_on_the_results": {"notes": ["The remaining notes are on the crystal's structure and ground state.", "A distortion to a lower symmetry strains the crystal by up to 2.7% and shifts atoms by up to 0.10 Å, which is averaged out in the structure that is given."]}, "run_times": {"this_property": ["Our DFT code, r²SCAN+U single point with Bader charges (18 atoms, 147 k-points, spin-polarised): 40 s on 16 vCPUs (Intel Xeon)."]}}